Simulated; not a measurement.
{"material": "Mo(110) on YAlO₃(100) (orthorhombic perovskite structure)", "family": "metal films on oxides and halides", "design": {"metal": "Mo(110)", "substrate": "YAlO3(100)"}, "interface": "Mo(110) on YAlO₃(100) (orthorhombic perovskite structure)", "metal_structure": "bcc", "model": "A clean film on a clean face, at 0 K. It is strained to a common cell with at least six of its atoms to a layer, and never to a smaller one or a multiple of that, even where the two lattices match, so it usually meets the face at many different sites. The work of adhesion is the work to part them, or twice the metal's surface energy if that is less. The contact angle follows from it by the Young–Dupré equation.", "method": "r²SCAN+rVV10 with PAW at 450 eV, in the DFT code. The learned potential PET-MAD searched for the face's reconstruction and the film's placing, and DFT relaxed the lowest that it found, with the ceramic's lower half held and the film's outer layers rigid. There is no dipole correction. Each material's crystal and surface energy, and an insulator's band edges, were calculated once beforehand, and aren't among this design's timed runs.", "check_against_measurements": {"summary": "The work of adhesion was compared with published wetting, mostly read at second hand (Harding 1970, Ogino 1973, Li 1992, Gladkikh 2015, and others). Nearly all is of liquid drops, whose works were divided by 0.78, the median ratio of the liquids' measured tensions to the calculated surface energies. On 46 pairs, changes were 0.73 J/m² off, against 0.84 for predicting none, but changes of substrate alone were no better than predicting none, and Fe, Co and Ni on silica came out about 1 J/m² too low. So the least change is supported only for a change of metal. A single contact angle, fitted to all pairs, does better, at 0.60. Pairs that reacted in the laboratory were left out, though some are allowed here, such as Ti on MgO. The angle was not scored, and the height and the barrier are unchecked. Three pairs that were found later, on Y₂O₃ and BaTiO₃, were missed by 0.4 to 0.6 J/m², and leave those figures nearly as they are. Only 16 of the listed crystals were compared, so the rest are unchecked, as are films of Sb, Bi and compounds.", "properties": {"work of adhesion": {"bar": "missed, with an error in a change of 0.73 J/m² where at most 0.45 was allowed, and 73% of signs right where 80% were needed", "least_change_taken_as_resolved": "0.8 J/m²"}}, "failed": {"a work of adhesion's change between two substrates": "an error in a change of 0.68 J/m², against a bar of 0.45 and 0.60 for predicting no change"}}, "work_of_adhesion_J_per_m2": 1.8, "work_to_part_J_per_m2": 1.8, "work_to_part_before_sides_relax_J_per_m2": 2.45, "work_to_part_by_PET_MAD_J_per_m2": 1.39, "given_back_as_sides_relax_J_per_m2": {"film": 0.15, "ceramic": 0.5}, "contact_angle_degrees": 118, "metal_surface_energy_J_per_m2": 3.37, "ceramic_surface_energy_mean_of_both_faces_J_per_m2": 1.93, "first_layer_above_highest_ceramic_atom_angstrom": 1.86, "first_layer_to_nearest_ceramic_atom": {"Mo–O": {"least_angstrom": 2.05, "mean_angstrom": 2.61, "film_atoms": 11, "film_atoms_near_the_least": 6, "near_means_within_angstrom": 0.35}, "Mo–Y": {"least_angstrom": 2.91, "mean_angstrom": 3.39, "film_atoms": 11, "film_atoms_near_the_least": 3, "near_means_within_angstrom": 0.35}, "Mo–Al": {"least_angstrom": 3.01, "mean_angstrom": 3.5, "film_atoms": 11, "film_atoms_near_the_least": 4, "near_means_within_angstrom": 0.35}}, "in_the_top_angstrom_of_a_cell_of_the_bare_face": "4 O, 1 Y and 2 Al", "area_angstrom2": 76.1, "film_principal_strains": [-0.0014, -0.0085], "angle_as_laid_between_film_shortest_in_plane_bond_and_face_shortest_repeat_degrees": 29.7, "k_mesh": [5, 2, 1], "electron_barrier_with_HSE06_edges_eV": 2.99, "ceramic_HSE06_gap_on_its_mesh_eV": 7.38, "barrier_range_over_the_middle_atoms_eV": 0.31, "barrier_definition": "The bulk's HSE06 conduction edge, lined up on the electrostatic potential at the slab's middle atoms, less the slab's r²SCAN+rVV10 Fermi level. The range is the span of those atoms' line-ups. That span is between single sites of a thin, relaxed slab, and isn't the mean's error. In 173 test designs the innermost atoms alone moved the mean by at most about 0.25 eV.", "bulk_HSE06_and_r2SCAN_edges_seconds_on_16_CPUs": 37, "crystals": ["YAlO₃ is indexed in Pnma, with a = 5.310 Å, b = 7.362 Å, c = 5.168 Å, as DFT relaxed it. It started from the Materials Project's entry mp-3792, which PET-MAD relaxed first."], "structure_relaxed_by_PET_MAD": {"cell_angstrom": [[0.0, 5.168, 0.0], [-14.724, 0.0, 0.0], [0.0, 0.0, 29.522]], "elements": ["O", "O", "O", "O", "Y", "Y", "O", "O", "Al", "Al", "Al", "Al", "O", "O", "Y", "Y", "O", "O", "O", "O", "O", "O", "O", "O", "Y", "Y", "O", "O", "Al", "Al", "Al", "Al", "O", "O", "Y", "Y", "O", "O", "O", "O", "O", "O", "O", "O", "Y", "Y", "O", "O", "Al", "Al", "Al", "Al", "O", "O", "Y", "Y", "O", "O", "O", "O", "O", "O", "O", "O", "Y", "Y", "O", "O", "Al", "Al", "Al", "Al", "O", "O", "Y", "Y", "O", "O", "O", "O", "Mo", "Mo", "Mo", "Mo", "Mo", "Mo", "Mo", "Mo", "Mo", "Mo", "Mo", "Mo", "Mo", "Mo", "Mo", "Mo", "Mo", "Mo", "Mo", "Mo", "Mo", "Mo", "Mo", "Mo", "Mo", "Mo", "Mo", "Mo", "Mo", "Mo", "Mo", "Mo", "Mo", "Mo", "Mo", "Mo", "Mo", "Mo", "Mo", "Mo", "Mo", "Mo", "Mo", "Mo"], "positions_angstrom": [[-7.246, 1.644, 5.5], [-14.608, 1.644, 5.5], [-3.8, 1.644, 5.5], [-11.162, 1.644, 5.5], [-1.842, 2.442, 6.146], [-9.204, 2.442, 6.146], [-5.522, 4.74, 6.19], [-12.885, 4.74, 6.19], [-14.622, 0.127, 6.499], [-7.26, 0.127, 6.499], [-3.785, 0.127, 6.499], [-11.147, 0.127, 6.499], [-1.841, 0.217, 6.425], [-9.203, 0.217, 6.425], [-5.522, 2.555, 6.552], [-12.885, 2.555, 6.552], [-3.39, 3.669, 7.439], [-10.752, 3.669, 7.439], [-0.292, 3.669, 7.439], [-7.655, 3.669, 7.439], [-4.002, 1.036, 8.054], [-11.364, 1.036, 8.054], [-7.042, 1.036, 8.054], [-14.404, 1.036, 8.054], [-1.841, 5.053, 8.748], [-9.203, 5.053, 8.748], [-5.522, 3.032, 8.93], [-12.884, 3.032, 8.93], [-14.692, 2.597, 9.038], [-7.33, 2.597, 9.038], [-3.714, 2.597, 9.038], [-11.076, 2.597, 9.038], [-1.841, 2.172, 9.087], [-9.203, 2.172, 9.087], [-5.522, 0.053, 9.427], [-12.884, 0.053, 9.427], [-0.323, 4.102, 10.169], [-7.685, 4.102, 10.169], [-3.358, 4.102, 10.169], [-10.72, 4.102, 10.169], [-7.055, 1.532, 10.675], [-14.415, 1.53, 10.701], [-3.984, 1.527, 10.669], [-11.358, 1.528, 10.7], [-1.843, 2.642, 11.376], [-9.2, 2.632, 11.392], [-5.519, 4.762, 11.683], [-12.892, 4.748, 11.692], [-0.025, -0.009, 11.772], [-7.386, 0.001, 11.746], [-3.65, 0.0, 11.753], [-11.027, -0.014, 11.767], [-1.831, 0.441, 11.893], [-9.21, 0.424, 11.876], [-5.509, 2.52, 12.008], [-12.885, 2.512, 12.054], [-3.352, 3.617, 12.781], [-10.706, 3.609, 12.828], [-0.348, 3.618, 12.845], [-7.688, 3.642, 12.825], [-3.952, 1.071, 13.365], [-11.33, 0.999, 13.44], [-7.083, 1.042, 13.369], [-14.461, 1.034, 13.464], [-1.854, 5.152, 14.187], [-9.179, 5.102, 14.148], [-5.531, 2.894, 14.261], [-12.866, 2.922, 14.28], [-0.078, 2.612, 14.4], [-7.4, 2.601, 14.355], [-3.654, 2.638, 14.358], [-10.955, 2.571, 14.376], [-1.885, 2.19, 14.674], [-9.169, 2.11, 14.499], [-5.518, 5.146, 14.64], [-12.896, 5.098, 14.776], [-0.201, 4.1, 15.497], [-7.564, 4.077, 15.476], [-3.532, 4.222, 15.261], [-10.707, 4.025, 15.508], [-7.658, 6.564, 17.432], [-6.353, 4.132, 17.37], [-4.998, 6.934, 17.363], [-10.329, 6.213, 17.439], [-9.003, 3.836, 17.19], [-12.943, 5.881, 17.572], [-11.625, 3.404, 17.337], [-15.612, 5.195, 17.334], [-14.225, 8.123, 17.309], [-18.394, 4.601, 17.24], [-16.999, 7.347, 17.246], [-6.992, 7.992, 19.522], [-5.596, 5.619, 19.522], [-4.272, 3.28, 19.502], [-9.671, 7.552, 19.522], [-8.294, 5.159, 19.514], [-12.332, 7.095, 19.626], [-10.957, 4.711, 19.541], [-15.024, 6.614, 19.542], [-13.657, 4.238, 19.56], [-17.651, 6.109, 19.502], [-16.341, 3.77, 19.465], [-7.633, 6.592, 21.8], [-6.294, 4.242, 21.8], [-4.956, 7.062, 21.8], [-10.31, 6.122, 21.8], [-8.971, 3.772, 21.8], [-12.987, 5.652, 21.8], [-11.649, 3.303, 21.8], [-15.664, 5.182, 21.8], [-14.326, 8.001, 21.8], [-18.341, 4.712, 21.8], [-17.003, 7.531, 21.8], [-6.964, 8.001, 24.022], [-5.625, 5.652, 24.022], [-4.286, 3.303, 24.022], [-9.641, 7.531, 24.022], [-8.302, 5.182, 24.022], [-12.318, 7.062, 24.022], [-10.979, 4.712, 24.022], [-14.995, 6.592, 24.022], [-13.656, 4.242, 24.022], [-17.672, 6.122, 24.022], [-16.334, 3.772, 24.022]]}, "structure_relaxed_by_DFT": {"cell_angstrom": [[0.0, 5.168, 0.0], [-14.724, 0.0, 0.0], [0.0, 0.0, 29.522]], "elements": ["O", "O", "O", "O", "Y", "Y", "O", "O", "Al", "Al", "Al", "Al", "O", "O", "Y", "Y", "O", "O", "O", "O", "O", "O", "O", "O", "Y", "Y", "O", "O", "Al", "Al", "Al", "Al", "O", "O", "Y", "Y", "O", "O", "O", "O", "O", "O", "O", "O", "Y", "Y", "O", "O", "Al", "Al", "Al", "Al", "O", "O", "Y", "Y", "O", "O", "O", "O", "O", "O", "O", "O", "Y", "Y", "O", "O", "Al", "Al", "Al", "Al", "O", "O", "Y", "Y", "O", "O", "O", "O", "Mo", "Mo", "Mo", "Mo", "Mo", "Mo", "Mo", "Mo", "Mo", "Mo", "Mo", "Mo", "Mo", "Mo", "Mo", "Mo", "Mo", "Mo", "Mo", "Mo", "Mo", "Mo", "Mo", "Mo", "Mo", "Mo", "Mo", "Mo", "Mo", "Mo", "Mo", "Mo", "Mo", "Mo", "Mo", "Mo", "Mo", "Mo", "Mo", "Mo", "Mo", "Mo", "Mo", "Mo"], "positions_angstrom": [[-7.246, 1.644, 5.5], [-14.608, 1.644, 5.5], [-3.8, 1.644, 5.5], [-11.162, 1.644, 5.5], [-1.842, 2.442, 6.146], [-9.204, 2.442, 6.146], [-5.522, 4.74, 6.19], [-12.885, 4.74, 6.19], [-14.622, 0.127, 6.499], [-7.26, 0.127, 6.499], [-3.785, 0.127, 6.499], [-11.147, 0.127, 6.499], [-1.841, 0.217, 6.425], [-9.203, 0.217, 6.425], [-5.522, 2.555, 6.552], [-12.885, 2.555, 6.552], [-3.39, 3.669, 7.439], [-10.752, 3.669, 7.439], [-0.292, 3.669, 7.439], [-7.655, 3.669, 7.439], [-4.002, 1.036, 8.054], [-11.364, 1.036, 8.054], [-7.042, 1.036, 8.054], [-14.404, 1.036, 8.054], [-1.841, 5.053, 8.748], [-9.203, 5.053, 8.748], [-5.522, 3.032, 8.93], [-12.884, 3.032, 8.93], [-14.692, 2.597, 9.038], [-7.33, 2.597, 9.038], [-3.714, 2.597, 9.038], [-11.076, 2.597, 9.038], [-1.841, 2.172, 9.087], [-9.203, 2.172, 9.087], [-5.522, 0.053, 9.427], [-12.884, 0.053, 9.427], [-0.323, 4.102, 10.169], [-7.685, 4.102, 10.169], [-3.358, 4.102, 10.169], [-10.72, 4.102, 10.169], [-7.048, 1.53, 10.657], [-14.413, 1.531, 10.677], [-3.98, 1.527, 10.65], [-11.363, 1.526, 10.673], [-1.843, 2.64, 11.376], [-9.195, 2.63, 11.423], [-5.508, 4.758, 11.656], [-12.899, 4.748, 11.671], [-0.022, -0.001, 11.768], [-7.376, 0.002, 11.743], [-3.651, 0.003, 11.752], [-11.026, -0.008, 11.755], [-1.83, 0.445, 11.867], [-9.205, 0.418, 11.846], [-5.508, 2.519, 12.01], [-12.882, 2.508, 12.048], [-3.338, 3.617, 12.768], [-10.737, 3.626, 12.791], [-0.347, 3.624, 12.825], [-7.663, 3.649, 12.795], [-3.951, 1.061, 13.341], [-11.35, 1.011, 13.38], [-7.051, 1.037, 13.333], [-14.451, 1.039, 13.417], [-1.849, 5.147, 14.176], [-9.167, 5.118, 14.151], [-5.523, 2.913, 14.236], [-12.871, 2.92, 14.278], [-0.077, 2.622, 14.358], [-7.398, 2.601, 14.324], [-3.647, 2.638, 14.332], [-10.946, 2.581, 14.317], [-1.872, 2.182, 14.668], [-9.175, 2.13, 14.334], [-5.516, 5.161, 14.653], [-12.872, 5.103, 14.718], [-0.203, 4.101, 15.48], [-7.58, 4.044, 15.466], [-3.508, 4.214, 15.256], [-10.706, 4.003, 15.462], [-7.664, 6.597, 17.433], [-6.365, 4.163, 17.386], [-4.988, 6.989, 17.336], [-10.328, 6.184, 17.414], [-9.017, 3.817, 17.185], [-12.979, 5.845, 17.53], [-11.633, 3.399, 17.317], [-15.657, 5.212, 17.35], [-14.25, 8.133, 17.302], [-18.403, 4.652, 17.247], [-17.016, 7.43, 17.223], [-7.006, 8.012, 19.52], [-5.62, 5.656, 19.526], [-4.291, 3.308, 19.504], [-9.675, 7.552, 19.522], [-8.328, 5.177, 19.529], [-12.353, 7.104, 19.597], [-10.977, 4.726, 19.535], [-15.039, 6.637, 19.529], [-13.676, 4.258, 19.555], [-17.675, 6.13, 19.506], [-16.354, 3.787, 19.473], [-7.65, 6.607, 21.759], [-6.311, 4.258, 21.759], [-4.972, 7.077, 21.759], [-10.327, 6.137, 21.759], [-8.988, 3.788, 21.759], [-13.004, 5.667, 21.759], [-11.665, 3.318, 21.759], [-15.681, 5.197, 21.759], [-14.342, 8.017, 21.759], [-18.358, 4.728, 21.759], [-17.02, 7.547, 21.759], [-6.98, 8.017, 23.982], [-5.642, 5.667, 23.982], [-4.303, 3.318, 23.982], [-9.657, 7.547, 23.982], [-8.319, 5.197, 23.982], [-12.334, 7.077, 23.982], [-10.996, 4.728, 23.982], [-15.012, 6.607, 23.982], [-13.673, 4.258, 23.982], [-17.689, 6.137, 23.982], [-16.35, 3.788, 23.982]]}, "run_times": ["search of a film's placings with PET-MAD (124 atoms): 96 s on 16 vCPUs (AMD EPYC).", "r²SCAN+rVV10 relaxation of a slab, 5 runs (44 to 124 atoms): 40 to 375 s each on 16 vCPUs (AMD EPYC).", "r²SCAN+rVV10 levels of a slab (124 atoms): 110 s on 16 vCPUs (AMD EPYC)."]}